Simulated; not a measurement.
{"formula": "MnCoB", "space_group": "Fmmm", "property": "optical response and colour of a metal", "method": {"name": "r²SCAN", "program": "dft", "known_error": "In our tests on 21 metals, its reflectance near 633 nm missed the measured one by 4 percentage points in the median, but by 19 to 28 in copper, TiN and AuAl₂, and in an earlier test by 38 in VN."}, "notes": ["The spectrum is that of independent particles, without local fields or spin–orbit coupling. The free electrons' damping isn't calculated, but taken as 0.1 eV. The transitions between bands are smeared by 0.1 eV, and their lifetimes, which would smooth peaks and dips, are left out.", "A reflectance is a flat surface's at normal incidence, and the colour is that of its mirror reflection in daylight. They and ε are means over polarisations. The film is free-standing and has that mean ε, and the sunlight is AM1.5G. The sphere is far smaller than the wavelength, and a value for a range is a mean over photon energy.", "These are the figures of the magnetic order that is given, and can change much with that order. The plasma energy and colour can be far off if the moments are false. Its magnetic order, with its orbitals, has less symmetry than the structure, and so adds to any difference between polarisations. Domains, or warmth, would average that part out.", "The lowest plasmon is taken as the first energy at which ε₁ rises through zero with an ε₂ under 2, or under 5 if that zero is sharp. The strongest peak of energy loss can lie far higher. Over 8 eV ε₁ often grazes zero, so the plasmon can be many eV wide, and another zero could have counted. Its energy hasn't been tested against measurement.", "The remaining notes are on the crystal's structure and ground state.", "r²SCAN puts the magnetic metals Cr, Fe and Co too low in energy beside many of their compounds, so one that has been made can seem unstable, most of all where that element is among its competing phases.", "r²SCAN can give a metal moments that are too large, or that the real one lacks, and can choose the wrong order."], "caution": "The crystal's structure or ground state is in some doubt; see the notes after the results.", "values": {"unscreened_plasma_energy_of_free_electrons_eV": 3.12, "least_unscreened_plasma_energy_over_polarisations_eV": 2.54, "polarisation_of_plasmon_and_onset": "along c", "lowest_plasmon_eV": 23.44, "interband_onset_eV": null, "reflectance_percent": {"450 nm": 54, "550 nm": 51, "633 nm": 53, "650 nm": 53}, "permittivity_at_633_nm": {"ε1": 4.6, "ε2": 23}, "interband_ε2": {"0.5 eV": 61, "0.75 eV": 46, "1 eV": 38, "1.25 eV": 34, "1.5 eV": 26, "2 eV": 23, "3 eV": 16, "5 eV": 9.7}, "colour_CIELAB": {"L*": 77, "a*": 2, "b*": -2, "C*": 3}, "sunlight_absorbed_by_an_opaque_piece_percent": 44, "daylight_through_a_10_nm_film_percent": 21, "width_of_hyperbolic_range_eV": 0.0, "absorption_of_a_small_sphere_in_water_um2_per_um3": {"400 to 700 nm": 12, "700 to 1350 nm": 4.6}, "mean_interband_ε2_from_800_to_2500_nm": 39}, "structure": {"cell": {"a": 4.197, "b": 7.124, "c": 7.309}, "sites": [["Mn", "8h", 0, 0.163, 0], ["Co", "8i", 0, 0, 0.3352], ["B", "8f", 0.25, 0.25, 0.25]], "relaxed_in": "r²SCAN", "starting_structure": "a calculated one from the Materials Project"}, "ground_state": {"method": "r²SCAN", "program": "dft", "energy_above_hull_meV_per_atom": 152, "magnetic_order": "ferrimagnetic"}, "notes_on_the_results": {"notes": ["The free electrons' plasma energy is 3.12 eV (2.5 along a, 2.6 along b and 4.0 along c). The plasmon is given for light polarised along c, where the crystal conducts best. That polarisation's ε₁ first rises through zero at 1.06 eV, but with an ε₂ of 31 that is too damped to count as a plasmon. The lowest zero that is sharp, or has little loss, is the plasmon at 23.44 eV.", "Up to 8 eV, the mean ε₂ of the transitions between bands has a local peak of 64 at 0.4 eV. For light polarised along c, the ε₂ of the transitions between bands is already over 1 at 0.3 eV, the lowest energy that is looked at, so no onset is given. A clear window, in which it stays under 1 just above the plasmon, is looked for only where the plasmon lies under 5 eV.", "The absorption of a small sphere of it in water has no strong, clear peak between 0.5 and 5 eV, but rises to 53 μm² per μm³ by 5 eV. The sphere's plasmon needs ε₁ near −3.5 and a small ε₂.", "From 6.80 eV to 8 eV, the highest that is looked at, ε₁ is negative for one polarisation and positive for another, and that is the widest of several such stretches. But to count as hyperbolic it has to be larger in size than ε₂ in both, and no such range is 0.05 eV wide. Within that stretch it comes nearest at 7.80 eV, where ε is 0.51 + 6.1i along a, −1.8 + 4.5i along b and −1.1 + 4.6i along c.", "The remaining notes are on the crystal's structure and ground state.", "The crystal lies 152 meV per atom above another structure of this formula, one from Alexandria in space group Pmma.", "In its magnetic order, a distortion shifts atoms by up to 0.04 Å, which is averaged out in the structure that is given."]}, "run_times": {"this_property": ["r²SCAN single point with independent-particle optics (6 atoms, 12×12×12 k-mesh, 78 bands, k·p interpolation between the k-points, spin-polarised): 2.8 min on 4 vCPUs (AMD EPYC)."]}}